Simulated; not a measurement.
{"formula": "ScZnGa4", "space_group": "Immm", "property": "relaxed structure and formation energy", "method": {"name": "r²SCAN", "program": "dft", "known_error": "On alloys and other crystals with few anions or none in our tests, it missed measured formation enthalpies by 0.05 eV per atom and volumes by 1.5% on average. Its competing phases and elements may have used any of our builds. Put on one zero, their energies agreed within 0.13 meV per atom in nine of ten, but about one magnetic run in fifty ended in another state."}, "notes": ["A learned potential took the relaxation's first steps, and DFT finished it. No distortion of lower symmetry was looked for, except any that an order of spins or orbitals brings, so the crystal may be unstable against one.", "The hull is built from a list of measured and predicted phases of these elements, in the same method. Most of those were relaxed by a learned potential and then loosely by DFT, which in a few left the potential's cell as it was.", "In our tests the cohesive energies of 22 transition metals missed by 0.4 eV per atom on average, and a compound carries its elements' errors in proportion.", "The states at the Fermi level are averaged over about 0.1 eV.", "The formation energy is relative to hcp Sc (ferromagnetic in r²SCAN, unlike the real metal; the moments lower that metal by about 40 meV per Sc atom), hcp Zn and α-Ga.", "Our list of phases has no other structure of this formula, so none was compared."], "structure": {"cell": {"a": 4.142, "b": 5.799, "c": 8.463}, "sites": [["Sc", "2a", 0, 0, 0], ["Zn", "2d", 0.5, 0, 0.5], ["Ga", "8l", 0, 0.2392, 0.3373]], "relaxed_in": "r²SCAN", "before_relaxation": {"source": "a calculated one from the Alexandria database", "space_group": "Immm", "cell": {"a": 4.264, "b": 5.817, "c": 8.467}, "sites": [["Sc", "2a", 0, 0, 0], ["Zn", "2d", 0.5, 0, 0.5], ["Ga", "8l", 0, 0.2451, 0.3356]]}}, "values": {"formation_energy_eV_per_atom": -0.283, "energy_above_hull_meV_per_atom": 63, "cohesive_energy_eV_per_atom": 3.09, "band_gap_eV": 0.0, "states_at_fermi_level_per_eV_per_atom": 0.28, "unenhanced_sommerfeld_coefficient_mJ_per_K2_per_mol_of_atoms": 0.66, "density_g_per_cm3": 6.36, "volume_Å3_per_atom": 16.94, "magnetic_order": "none", "dimensions_of_bonding": 3, "is_polar": false, "nearest_neighbours_Å": {"Ga–Ga": 2.55, "Zn–Ga": 2.85, "Sc–Zn": 2.9}, "neighbours": {"Sc": "2 Zn at 2.90 Å and 12 Ga (8 at 2.91 and 4 at 3.17 Å)", "Zn": "12 Ga (8 at 2.85 and 4 at 3.23 Å) and 2 Sc at 2.90 Å", "Ga": "5 Ga at 2.55 to 3.02 Å, 3 Zn (2 at 2.85 and 1 at 3.23 Å) and 3 Sc (2 at 2.91 and 1 at 3.17 Å)"}, "lowest_mixture_of_other_formulas": [{"formula": "Sc2ZnGa5", "space_group": "Pbam", "share_of_atoms": 0.638, "formation_energy_eV_per_atom": -0.519, "structure_is_from": "Alexandria"}, {"formula": "Ga", "share_of_atoms": 0.268}, {"formula": "ScZn12", "space_group": "I4/mmm", "share_of_atoms": 0.094, "formation_energy_eV_per_atom": -0.163, "structure_is_from": "the Materials Project"}], "energy_above_that_mixture_meV_per_atom": 63}, "notes_on_the_results": {"notes": ["No lower state came from starting with parallel or opposed spins."]}, "run_times": {"relaxation_and_ground_state": ["The learned potential PET-MAD, first guess at the structure, which DFT may not use (6 atoms): 10 s on 4 vCPUs (AMD EPYC).", "r²SCAN single point, 9 runs: from 5 s (6 atoms, 96 k-points, spin-polarised) to 15 s (12 atoms, 144 k-points, spin-polarised, light settings) on 4 vCPUs (AMD EPYC), summing to 73 s.", "r²SCAN single point, 3 runs (12 atoms, spin-polarised, light settings): from 9 s (144 k-points) to 12 s (192 k-points) on 16 vCPUs (AMD EPYC), summing to 31 s.", "r²SCAN relaxation, 2 runs (6 atoms, 7 steps): 10 s (500 k-points) and 12 s (864 k-points) on 16 vCPUs (AMD EPYC).", "r²SCAN single point with band energies (6 atoms, 576 k-points, bands at 331 k-points): 6 s on 16 vCPUs (AMD EPYC).", "Together these used 21 vCPU-minutes."]}}